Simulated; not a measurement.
{"material": "amorphous Al₀.₅Si₀.₅O₁.₅N₀.₁₇ on GaN", "family": "amorphous insulators on GaN and silicon carbide", "design": {"channel": "GaN", "host": "Al", "guest": "Si", "share": 0.5, "nitrogen": 0.1}, "what": "one cell of amorphous Al₀.₅Si₀.₅O₁.₅N₀.₁₇", "formula": "Al23N7O70Si23", "method": "Quenched from the melt with the learned potential PET-MAD, which also gave the vibrations, and relaxed with its cell in r²SCAN (our DFT code). The gap with vibrations is from one snapshot, so its difference from the gap at rest is noisy. A gap is at Γ. It passes over one filled level for every 20 anions, and up to as many empty ones that are spread over fewer than ten atoms. The optical permittivity is from r²SCAN in VASP.", "check_against_measurements": {"summary": "Barriers for holes were compared with 18 photoemission values from three groups, mostly of simple oxides on GaN. A change of insulator within one group's values was 0.63 eV off, against 1.03 eV for predicting no change, but among the metal oxides alone it was hardly better than predicting no change. Barriers for electrons failed the same check (1.6 eV off, no better than no change), and oxynitrides, the interface's own dipole and the other properties are unchecked.", "properties": {"barrier for holes": {"bar": "missed, with an error in a change of 0.63 eV, where 0.5 was allowed and predicting no change gives 1.03", "least_change_taken_as_resolved": "0.65 eV"}}, "failed": {"barrier for electrons": "an error in a change of 1.63 eV, against a bar of 0.50 and 1.60 for predicting no change"}}, "known_limit": "Against 12 measured cases on GaN and SiC, ten of this method's conduction edges were within about 0.8 eV, as often high as low. MgO's was about 3 eV too low, and that of an oxide of Al and Ti 1.5 eV too high. So a change in the barrier for electrons between insulators was no better than predicting none.", "caveats": ["By our own rule, a cell is partly crystallised if its cations' strongest Bragg peak is over half a perfect crystal's. Glassy ones have 0.15 to 0.4 of it, and some lie between.", "The hybrid's gaps of these glasses can miss those of real films by about 2 eV either way. Silica's is 9.9 eV against a measured 8.9 (Afanas'ev and Stesmans, 2000), and MgO's barriers on GaN are 2.3 eV for holes and 0.1 for electrons, against a measured 1.2 and 2.8 (Supardan and colleagues, 2019)."], "quench_ps": 14.1, "partly_crystallised": false, "density_g_cm3": 2.503, "optical_permittivity_zz": 2.456, "gap_ev": {"r2scan": 4.223, "hse06": 5.298, "dielectric_dependent_pbe0": 7.595, "dielectric_dependent_pbe0_with_vibrations": 7.465}, "cations": {"Al": {"anions_around": 4.174, "median_bond_angstrom": 1.797}, "Si": {"anions_around": 3.957, "median_bond_angstrom": 1.627}}, "largest_force_left_ev_angstrom": 0.05, "structure_from_learned_potential": {"lattice_angstrom": [[11.817, 0.0, 0.0], [0.0, 11.817, 0.0], [0.0, 0.0, 11.817]], "sites_fractional": [["O", 0.4353, 0.0537, 0.9981], ["O", 0.335, 0.2485, 0.6677], ["N", 0.6479, 0.9454, 0.0622], ["O", 0.5772, 0.4912, 0.2712], ["O", 0.9602, 0.5878, 0.6063], ["O", 0.5335, 0.1668, 0.6055], ["O", 0.3275, 0.6755, 0.9519], ["Si", 0.2682, 0.5625, 0.6339], ["O", 0.9979, 0.4869, 0.0147], ["O", 0.0283, 0.0067, 0.1873], ["O", 0.4961, 0.243, 0.8124], ["N", 0.8246, 0.8535, 0.2111], ["O", 0.4088, 0.0462, 0.7398], ["O", 0.4344, 0.8486, 0.0608], ["Al", 0.5948, 0.6353, 0.2099], ["O", 0.2205, 0.4352, 0.6331], ["Si", 0.4887, 0.4975, 0.5613], ["Al", 0.9399, 0.1721, 0.8464], ["O", 0.8199, 0.4278, 0.7543], ["Si", 0.0786, 0.4115, 0.0995], ["O", 0.1165, 0.694, 0.8294], ["Si", 0.0149, 0.231, 0.6088], ["Si", 0.5301, 0.0874, 0.3376], ["Al", 0.0494, 0.6708, 0.6876], ["Si", 0.7237, 0.8392, 0.1166], ["O", 0.2853, 0.7072, 0.189], ["Al", 0.3908, 0.7126, 0.0859], ["O", 0.7042, 0.3044, 0.5702], ["O", 0.6764, 0.7269, 0.8833], ["Al", 0.1713, 0.0428, 0.2206], ["Al", 0.0538, 0.0016, 0.0368], ["Al", 0.8453, 0.823, 0.6525], ["O", 0.8961, 0.9117, 0.5532], ["O", 0.9975, 0.1309, 0.9826], ["Si", 0.6548, 0.1812, 0.5431], ["Si", 0.3001, 0.3119, 0.9739], ["Al", 0.8849, 0.0054, 0.2368], ["O", 0.179, 0.6612, 0.6201], ["O", 0.5362, 0.5421, 0.8754], ["O", 0.6848, 0.708, 0.0989], ["Si", 0.6255, 0.8167, 0.7985], ["O", 0.8753, 0.0548, 0.786], ["Al", 0.9978, 0.7723, 0.8843], ["N", 0.7479, 0.077, 0.5859], ["Si", 0.5105, 0.8305, 0.3706], ["O", 0.3735, 0.4086, 0.9018], ["Al", 0.3236, 0.2297, 0.3456], ["N", 0.8274, 0.1234, 0.1393], ["O", 0.5813, 0.7968, 0.4796], ["O", 0.52, 0.4239, 0.4486], ["Si", 0.4816, 0.1646, 0.0823], ["Al", 0.3071, 0.9765, 0.4421], ["O", 0.6526, 0.3577, 0.8716], ["Al", 0.2613, 0.7219, 0.8178], ["Al", 0.818, 0.3927, 0.6063], ["O", 0.9075, 0.6835, 0.9547], ["O", 0.3745, 0.5694, 0.5475], ["O", 0.3549, 0.5111, 0.2966], ["O", 0.2148, 0.9376, 0.3219], ["Si", 0.8702, 0.0365, 0.5087], ["O", 0.1916, 0.3726, 0.0276], ["O", 0.3945, 0.2658, 0.0665], ["Al", 0.8439, 0.6992, 0.2728], ["Si", 0.7882, 0.3961, 0.8821], ["O", 0.2021, 0.0262, 0.067], ["O", 0.972, 0.1148, 0.5521], ["O", 0.9943, 0.3024, 0.1271], ["O", 0.3252, 0.8276, 0.7423], ["Si", 0.5172, 0.9309, 0.997], ["Al", 0.5162, 0.3987, 0.8177], ["O", 0.8583, 0.0424, 0.3744], ["O", 0.6061, 0.1849, 0.0176], ["O", 0.7736, 0.5103, 0.9741], ["O", 0.5382, 0.8979, 0.8653], ["O", 0.9547, 0.7791, 0.7385], ["Si", 0.7568, 0.0382, 0.7251], ["O", 0.3754, 0.8427, 0.4042], ["O", 0.4358, 0.302, 0.2811], ["Al", 0.6805, 0.0932, 0.1189], ["O", 0.3083, 0.3222, 0.4581], ["Si", 0.2512, 0.3114, 0.58], ["O", 0.5088, 0.613, 0.0799], ["O", 0.2702, 0.979, 0.583], ["Si", 0.9078, 0.2148, 0.0605], ["O", 0.7322, 0.8941, 0.7384], ["O", 0.0203, 0.2326, 0.7452], ["O", 0.9426, 0.3355, 0.5639], ["Si", 0.8655, 0.6218, 0.5149], ["O", 0.5914, 0.5894, 0.5316], ["Si", 0.441, 0.1733, 0.7034], ["O", 0.2182, 0.1692, 0.269], ["O", 0.397, 0.0941, 0.3917], ["Al", 0.6313, 0.2105, 0.8754], ["N", 0.7715, 0.7084, 0.5847], ["O", 0.5689, 0.7531, 0.6911], ["Si", 0.8957, 0.5769, 0.0339], ["O", 0.1816, 0.6742, 0.3686], ["O", 0.9124, 0.6749, 0.3999], ["N", 0.8463, 0.2739, 0.9371], ["O", 0.1282, 0.4851, 0.2019], ["O", 0.619, 0.1614, 0.4102], ["O", 0.3204, 0.5897, 0.7621], ["O", 0.5122, 0.7443, 0.2668], ["O", 0.5596, 0.954, 0.343], ["Al", 0.2243, 0.5765, 0.2681], ["Al", 0.3892, 0.5566, 0.8912], ["Si", 0.3008, 0.9596, 0.7169], ["Al", 0.2541, 0.7873, 0.317], ["O", 0.7892, 0.5003, 0.4912], ["Al", 0.6303, 0.6178, 0.971], ["O", 0.6609, 0.0938, 0.8009], ["N", 0.5426, 0.1174, 0.1992], ["Si", 0.6328, 0.717, 0.5751], ["O", 0.1429, 0.235, 0.5624], ["O", 0.2668, 0.2032, 0.9043], ["O", 0.7079, 0.639, 0.3161], ["Si", 0.458, 0.4287, 0.3183], ["Al", 0.277, 0.0628, 0.9411], ["O", 0.8805, 0.6042, 0.1644], ["O", 0.0212, 0.8893, 0.9601], ["Al", 0.6641, 0.5226, 0.403], ["O", 0.2212, 0.9925, 0.8253], ["O", 0.5014, 0.4336, 0.6766]]}, "structure_after_r2scan": {"lattice_angstrom": [[11.902, -0.145, -0.077], [-0.145, 11.873, -0.008], [-0.077, -0.008, 11.668]], "sites_fractional": [["O", 0.434, 0.0524, 0.9956], ["O", 0.3297, 0.2387, 0.6695], ["N", 0.6456, 0.9458, 0.0635], ["O", 0.5775, 0.4905, 0.2663], ["O", 0.9575, 0.5899, 0.6078], ["O", 0.5299, 0.1694, 0.6036], ["O", 0.3295, 0.672, 0.9525], ["Si", 0.2687, 0.5579, 0.6335], ["O", 1.0, 0.4873, 0.0178], ["O", 0.0266, 0.0093, 0.1885], ["O", 0.4957, 0.2421, 0.8131], ["N", 0.8247, 0.8548, 0.2098], ["O", 0.4113, 0.043, 0.7392], ["O", 0.4314, 0.8493, 0.061], ["Al", 0.5934, 0.6359, 0.2101], ["O", 0.224, 0.4293, 0.6362], ["Si", 0.4866, 0.4976, 0.56], ["Al", 0.9385, 0.1783, 0.8446], ["O", 0.8233, 0.4308, 0.7549], ["Si", 0.0806, 0.41, 0.1002], ["O", 0.1199, 0.6968, 0.83], ["Si", 0.0118, 0.2386, 0.6053], ["Si", 0.5314, 0.0877, 0.3366], ["Al", 0.0517, 0.672, 0.6871], ["Si", 0.7219, 0.841, 0.1162], ["O", 0.2865, 0.7043, 0.1894], ["Al", 0.392, 0.7121, 0.0877], ["O", 0.706, 0.3039, 0.5761], ["O", 0.6776, 0.7293, 0.885], ["Al", 0.1707, 0.0387, 0.222], ["Al", 0.0504, 0.0063, 0.0361], ["Al", 0.8465, 0.8254, 0.6569], ["O", 0.8912, 0.9186, 0.5586], ["O", 0.9948, 0.1339, 0.9819], ["Si", 0.6523, 0.1827, 0.5449], ["Si", 0.2986, 0.3097, 0.9737], ["Al", 0.8839, 0.0063, 0.2363], ["O", 0.1786, 0.6529, 0.6203], ["O", 0.5377, 0.5402, 0.8759], ["O", 0.6838, 0.7088, 0.0998], ["Si", 0.6254, 0.8175, 0.7998], ["O", 0.8726, 0.0603, 0.7852], ["Al", 0.003, 0.7734, 0.8844], ["N", 0.7399, 0.0757, 0.585], ["Si", 0.5129, 0.8321, 0.3699], ["O", 0.3737, 0.4065, 0.9024], ["Al", 0.3271, 0.2264, 0.3483], ["N", 0.8266, 0.1227, 0.1389], ["O", 0.5854, 0.7991, 0.4794], ["O", 0.5222, 0.4261, 0.4463], ["Si", 0.4825, 0.1645, 0.0791], ["Al", 0.3101, 0.974, 0.4392], ["O", 0.6543, 0.3589, 0.8684], ["Al", 0.2651, 0.7182, 0.8176], ["Al", 0.8198, 0.3962, 0.6058], ["O", 0.9146, 0.6802, 0.9519], ["O", 0.3729, 0.566, 0.5448], ["O", 0.3588, 0.5094, 0.293], ["O", 0.2168, 0.9314, 0.3194], ["Si", 0.8617, 0.0398, 0.5094], ["O", 0.1919, 0.3701, 0.0278], ["O", 0.3949, 0.263, 0.0651], ["Al", 0.842, 0.7022, 0.2723], ["Si", 0.7895, 0.3975, 0.8827], ["O", 0.1993, 0.0272, 0.067], ["O", 0.9611, 0.124, 0.5505], ["O", 0.9955, 0.3017, 0.1286], ["O", 0.3278, 0.8249, 0.7413], ["Si", 0.5151, 0.9312, 0.9969], ["Al", 0.5164, 0.3974, 0.8179], ["O", 0.8496, 0.0416, 0.3734], ["O", 0.6067, 0.1855, 0.0162], ["O", 0.7769, 0.51, 0.9754], ["O", 0.5373, 0.8956, 0.8648], ["O", 0.9602, 0.7809, 0.7367], ["Si", 0.7535, 0.0391, 0.7259], ["O", 0.3793, 0.8433, 0.403], ["O", 0.4356, 0.3003, 0.28], ["Al", 0.6794, 0.094, 0.1194], ["O", 0.3137, 0.3184, 0.4616], ["Si", 0.2511, 0.3069, 0.5812], ["O", 0.507, 0.614, 0.0784], ["O", 0.271, 0.9748, 0.5804], ["Si", 0.9066, 0.2151, 0.0611], ["O", 0.7326, 0.8952, 0.7415], ["O", 0.0189, 0.2402, 0.7436], ["O", 0.9431, 0.3436, 0.5602], ["Si", 0.8626, 0.6251, 0.517], ["O", 0.589, 0.5914, 0.5319], ["Si", 0.4394, 0.1711, 0.7032], ["O", 0.2187, 0.1632, 0.2756], ["O", 0.4004, 0.0917, 0.391], ["Al", 0.6325, 0.212, 0.8732], ["N", 0.7708, 0.7092, 0.5892], ["O", 0.5681, 0.753, 0.6912], ["Si", 0.8992, 0.5763, 0.0346], ["O", 0.1893, 0.6691, 0.3734], ["O", 0.9097, 0.6811, 0.4025], ["N", 0.8453, 0.2752, 0.9366], ["O", 0.1318, 0.482, 0.2048], ["O", 0.6195, 0.1656, 0.4091], ["O", 0.3232, 0.5882, 0.762], ["O", 0.5135, 0.7447, 0.2657], ["O", 0.5619, 0.9558, 0.3421], ["Al", 0.229, 0.574, 0.27], ["Al", 0.3918, 0.5544, 0.8932], ["Si", 0.3029, 0.9555, 0.7158], ["Al", 0.257, 0.7836, 0.3176], ["O", 0.7857, 0.5031, 0.4919], ["Al", 0.6304, 0.6192, 0.9713], ["O", 0.6591, 0.0939, 0.8012], ["N", 0.5427, 0.1182, 0.1977], ["Si", 0.6333, 0.7181, 0.5759], ["O", 0.1381, 0.2376, 0.5572], ["O", 0.2635, 0.2003, 0.9038], ["O", 0.7066, 0.6406, 0.3169], ["Si", 0.4593, 0.4274, 0.3141], ["Al", 0.2759, 0.0609, 0.9408], ["O", 0.8811, 0.6071, 0.1654], ["O", 0.018, 0.8924, 0.96], ["Al", 0.6614, 0.5239, 0.4033], ["O", 0.2231, 0.9875, 0.8232], ["O", 0.498, 0.4315, 0.6752]]}, "run_times": ["r²SCAN and HSE06 on the channel's crystal in our DFT code (4 atoms): 11 s on 16 vCPUs (Intel Xeon).", "melt, quench and vibrations of the glass with PET-MAD, 6 runs (123 atoms): 2,632 to 2,763 s each on 4 vCPUs (AMD EPYC).", "r²SCAN relaxation of the glass in our DFT code, 6 runs (123 atoms): 181 to 323 s each on 16 vCPUs (AMD EPYC, Intel Xeon).", "levels of the glass in our DFT code, once with HSE06 and twice with dielectric-dependent PBE0, 6 runs (123 atoms): 155 to 327 s each on 16 vCPUs (AMD EPYC).", "melt and quench of the insulator on the channel with PET-MAD, 10 runs (305 atoms): 1,427 to 2,231 s each on 16 vCPUs (AMD EPYC).", "r²SCAN relaxation of the stack in our DFT code, 10 runs (395 atoms): 402 to 655 s each on 16 vCPUs (AMD EPYC, Intel Xeon)."]}